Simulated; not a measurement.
{"formula": "La(SeO4)F", "space_group": "C2/m", "property": "elastic stiffness", "method": {"name": "r²SCAN, from the stresses under strains of about 1% with the atoms relaxed, at 0 K", "program": "dft", "known_error": "In our tests of r²SCAN on semiconductors and insulators without moments, the bulk modulus was typically 6% from the measured one (167 crystals), and the shear modulus 4%, mostly too high (57)."}, "notes": ["The constants are the independent ones, in Voigt's notation, with x along a and y in the plane of a and b.", "The first three moduli are a polycrystal's, as Hill's means of Reuss's and Voigt's bounds, and they give the sound speeds and the Debye temperature. The hydrostatic bulk modulus is a single crystal's, in the limit of zero pressure. The minimum conductivity is Cahill's estimate of what vibrations alone would carry in the same solid fully disordered, at high temperature, and isn't the crystal's.", "An elastically stable crystal can still have unstable vibrations.", "The remaining notes are on the crystal's structure and ground state.", "The gap in r²SCAN is typically 20 to 30% too narrow, by our tests."], "caution": "Some of these results are doubtful; see the notes after them.", "values": {"bulk_modulus_GPa": 55.8, "shear_modulus_GPa": 16.4, "young_modulus_GPa": 44.9, "poisson_ratio": 0.37, "elastically_stable": true, "elastic_constants_GPa": {"C11": 85.5, "C12": 20.5, "C13": 39.1, "C22": 143, "C23": 26.0, "C33": 114, "C44": 7.1, "C55": 22.2, "C66": 3.3, "C15": 8.8, "C25": -3.1, "C35": 4.6, "C46": -0.2}, "density_g_per_cm3": 4.18, "hydrostatic_bulk_modulus_GPa": 54.5, "bulk_modulus_bounds_GPa": [54.5, 57.0], "shear_modulus_bounds_GPa": [9.2, 23.6], "universal_anisotropy_index": 7.9, "bulk_over_shear_modulus": 3.4, "young_moduli_along_x_y_z_GPa": [68.5, 133, 94.1], "linear_compressibilities_along_x_y_z_per_TPa": [8.73, 4.79, 4.83], "longitudinal_sound_speed_km_per_s": 4.31, "transverse_sound_speed_km_per_s": 1.98, "mean_sound_speed_km_per_s": 2.23, "debye_temperature_K": 258, "minimum_lattice_thermal_conductivity_W_per_m_K": 0.69}, "structure": {"cell": {"a": 9.522, "b": 7.518, "c": 6.933, "beta": 105.54}, "sites": [["La", "4i", 0.2081, 0, 0.1304], ["Se", "4i", 0.3503, 0, 0.726], ["O", "4i", 0.2475, 0, 0.4979], ["O", "4i", 0.4774, 0, 0.2639], ["O", "8j", 0.1898, 0.3291, 0.1462], ["F", "4i", 0.0257, 0, 0.827]], "relaxed_in": "r²SCAN", "starting_structure": "a calculated one from the Alexandria database"}, "ground_state": {"method": "r²SCAN", "program": "dft", "energy_above_hull_meV_per_atom": 17, "magnetic_order": "none"}, "notes_on_the_results": {"notes": ["The crystal is so anisotropic that its polycrystal's shear modulus, and what follows from that, is only a rough guide."]}, "run_times": {"this_property": ["r²SCAN relaxation in a fixed cell for the elastic constants, 9 runs (14 atoms, 84 k-points): from 12 s (4 steps) to 29 s (6 steps) on 16 vCPUs, summing to 3.0 min."]}}